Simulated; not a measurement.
{"material": "amorphous SiO₂/largely crystalline HfO₂ with an oxide layer of C", "family": "dipole layers between amorphous silica and largely crystalline hafnia", "design": {"dopant": "C", "codopant": null, "share": 50}, "added_cations_1e14_per_cm2": {"C": 7.26}, "method": "Learned potentials made this structure. NEP89 quenched the two films, and PET-MAD relaxed them, and then, with every mass set to 25 u, melted the middle of the stack at 5000 K, held it at 3200 K for 4.5 ps, cooled it to 1400 K in 9 ps and then to 100 K, and relaxed it. r²SCAN at 500 eV (PAW, Γ point, dipole correction) then relaxed it for up to 12 steps, towards 0.12 eV/Å. Atoms tagged 0 stayed where the potentials put them, and those tagged 2 moved as one body. The undoped stacks' and crystalline oxides' values were calculated beforehand in the DFT code, with the same PAW files. A threshold shift is the vacuum step of a blank, which is the same stack with a layer of HfO₂, less this stack's. In trials with C alone, no chain of bonds joined the silica to the hafnia in 12 of 16 cells. The shift of such a cell is that of two separate faces with the oxide between them, and not of a bonded gate stack. About half of the carbon was free CO₂.", "check_against_measurements": "This method missed its check: for six elements, differences between mean shifts were 0.32 V off, where 0.25 was allowed and predicting no change gives 0.44. That supports a large change's direction, and not its size. The other quantities are unchecked. No measured shift was compared for C.", "limits": "There is no silicon channel, gate metal or fixed charge, and the layer was put at the interface by hand. The potentials have no explicit long-range electrostatics. PET-MAD's energies favour large dipoles more than r²SCAN's do, so it probably exaggerates differences between layers. The slab's free faces can set its gap. The melt's height is fixed by an assumed volume for each oxide, which the added thickness mostly repeats.", "note": "This is one small glass. Its step scatters from glass to glass by 0.6 to 1.2 V, depending on the layer, so only the mean of many is a prediction. A state's shares are as the DFT code divides it among the atoms, and another division would give other shares.", "zero_of_the_shifts": "The blank only adds HfO₂ to HfO₂, which should shift nothing, yet its vacuum step lies 0.26 ± 0.05 V from that of the stack with no layer, for an unknown cause. So the zero of these shifts is unsure by about that much, and those from the blank were mostly more negative than the measured ones.", "r2SCAN": {"vacuum_step_hafnia_less_silica_eV": -0.636, "slab_gap_eV": 3.873, "highest_filled_state_shares": {"O": 0.95, "Si": 0.0, "Hf": 0.05, "C": 0.0}, "lowest_empty_state_shares": {"O": 0.45, "Si": 0.0, "Hf": 0.54, "C": 0.0}, "threshold_shift_V": -0.716, "largest_force_left_eV_per_angstrom": 0.467, "dopants": {"C": {"effective_coordination_number": 2.46, "oxygen_bond_angstrom": 1.222, "share_of_its_oxygens_on_Si": 0.15, "share_of_its_oxygens_on_Hf": 0.5}}, "Si_O_Si_bridges": 46, "oxygens_on_one_Si": 5, "O_O_bonds": 0}, "structure_from_the_learned_potentials": {"cell_angstrom": [10.5, 10.5, 30.0], "elements": "O O O O Si O O Si O Si O Si O O O O O Si Si O O Si Si Si O Si O O O Si O O O Si Si O O O Si O Si O O Si O Si O O Si O O O O O Si O O O O O O Si O Si Si O O O Si O O Si O O Hf O O O O O Hf O Hf Hf O O O Hf Hf O Hf Hf O O Hf Hf O O O O O O O O O Hf O O Hf Hf O O O O O O O Hf O O O Hf Hf Hf O Hf Hf O O O Hf O O O Hf O O O Hf O Hf O Hf O O C C C O O O O O O O O C O O C O C O O C O C O", "tags": "111010101100111010101010011111110101000001110000000000011001110011110001112212122212112122222111111122121221212212112121112111222212211221112122111111111111111111111111", "positions_angstrom": [[2.601, 5.901, 11.358], [7.759, 8.182, 9.742], [2.518, 0.989, 13.356], [5.884, 2.443, 5.456], [3.995, 0.429, 12.916], [0.564, 1.267, 5.371], [0.059, 0.244, 11.609], [8.22, 1.629, 8.256], [8.841, 5.916, 9.294], [3.778, 5.326, 10.341], [4.979, 0.571, 7.221], [3.121, 4.092, 7.639], [6.403, 8.608, 12.077], [0.272, 9.747, 9.291], [1.067, 8.16, 12.2], [8.508, 2.124, 5.216], [9.007, 8.716, 12.035], [9.2, 8.319, 5.833], [1.384, 8.588, 8.917], [8.0, 7.351, 5.227], [5.624, 1.27, 9.609], [5.835, 0.018, 8.474], [7.699, 7.992, 11.393], [1.862, 1.843, 8.733], [3.276, 1.653, 5.587], [4.281, 7.901, 9.005], [8.744, 1.307, 9.808], [3.056, 5.017, 8.938], [10.449, 5.87, 11.557], [1.228, 6.8, 11.253], [7.412, 4.226, 15.839], [0.948, 7.266, 9.726], [7.012, 6.582, 7.504], [9.022, 5.537, 10.883], [3.934, 6.487, 6.126], [2.946, 8.778, 9.368], [9.583, 1.3, 7.453], [5.411, 6.386, 5.431], [4.66, 1.943, 6.406], [0.157, 7.94, 5.184], [6.974, 6.236, 5.903], [4.022, 9.363, 12.416], [3.139, 1.885, 9.689], [10.207, 0.589, 10.037], [1.915, 0.639, 7.642], [9.534, 1.0, 5.849], [1.792, 3.168, 7.771], [2.84, 7.321, 5.266], [8.152, 7.243, 8.464], [7.395, 0.229, 8.068], [2.162, 9.77, 5.381], [4.149, 7.168, 7.567], [7.429, 4.682, 5.585], [3.195, 5.057, 6.351], [1.643, 8.293, 5.764], [5.227, 0.085, 13.978], [4.67, 6.693, 10.056], [9.048, 9.944, 5.582], [7.467, 2.858, 7.498], [7.858, 6.381, 11.645], [4.586, 3.895, 10.639], [5.433, 9.016, 13.366], [4.41, 3.12, 7.495], [1.981, 0.748, 5.996], [4.531, 2.202, 10.442], [0.625, 1.845, 9.697], [5.438, 9.037, 8.897], [4.526, 1.6, 11.921], [7.337, 3.072, 5.89], [9.196, 7.953, 7.436], [1.437, 8.235, 7.361], [10.424, 9.302, 12.504], [7.058, 3.708, 18.729], [5.659, 1.038, 19.979], [2.21, 0.52, 24.388], [0.458, 6.919, 24.812], [6.273, 6.874, 16.011], [2.214, 9.767, 22.804], [7.465, 2.958, 21.215], [5.711, 9.774, 22.8], [9.209, 0.522, 24.386], [5.71, 7.247, 23.001], [5.794, 2.983, 20.123], [5.71, 0.524, 24.385], [0.951, 7.226, 17.874], [3.05, 2.695, 18.71], [5.71, 1.997, 22.995], [10.454, 5.215, 18.036], [7.461, 8.361, 23.284], [7.461, 4.479, 24.757], [5.71, 5.774, 24.389], [0.462, 3.107, 23.286], [3.962, 4.478, 24.761], [2.171, 8.284, 15.179], [0.644, 1.495, 13.475], [2.132, 2.312, 20.393], [8.874, 3.928, 11.336], [4.426, 8.392, 21.01], [8.575, 6.077, 17.943], [2.162, 6.109, 14.377], [0.46, 4.477, 24.757], [9.211, 7.242, 22.991], [0.542, 3.429, 21.171], [7.463, 6.921, 24.811], [4.243, 0.039, 16.778], [7.461, 3.111, 23.283], [2.21, 7.24, 22.998], [4.899, 4.527, 16.803], [3.959, 8.359, 23.288], [8.377, 7.214, 19.655], [7.461, 9.729, 24.759], [0.459, 9.726, 24.755], [6.772, 8.629, 14.654], [2.21, 1.99, 22.996], [1.449, 0.49, 20.159], [2.548, 8.594, 18.474], [3.958, 6.92, 24.816], [5.482, 6.431, 20.758], [9.212, 1.993, 22.997], [4.927, 7.623, 14.302], [3.906, 2.899, 21.193], [8.986, 4.151, 20.553], [3.96, 3.11, 23.286], [1.68, 5.875, 21.093], [7.481, 5.676, 20.848], [0.858, 9.195, 19.573], [2.21, 5.77, 24.39], [5.71, 4.525, 22.802], [3.96, 1.67, 24.812], [3.962, 9.728, 24.761], [3.356, 4.507, 17.964], [7.459, 1.671, 24.81], [9.208, 9.77, 22.801], [9.824, 3.585, 18.845], [5.788, 9.72, 20.713], [9.211, 4.519, 22.8], [0.46, 1.668, 24.815], [9.985, 5.934, 20.121], [6.47, 5.344, 17.707], [0.989, 7.87, 21.032], [9.21, 5.773, 24.383], [7.25, 8.426, 21.064], [0.461, 8.356, 23.283], [2.213, 4.519, 22.805], [9.075, 2.387, 12.971], [9.623, 3.16, 12.142], [4.865, 9.999, 17.57], [6.755, 3.758, 14.987], [0.386, 10.429, 17.44], [8.851, 0.486, 16.489], [3.575, 6.033, 21.122], [10.113, 4.436, 15.999], [0.403, 3.13, 12.074], [6.133, 3.297, 14.144], [6.343, 7.015, 18.985], [0.042, 10.105, 13.903], [2.23, 7.463, 17.932], [3.104, 6.648, 17.532], [0.832, 2.766, 15.105], [9.854, 0.198, 16.966], [9.447, 8.859, 19.303], [0.678, 3.766, 15.895], [4.955, 4.89, 19.368], [1.618, 4.122, 16.736], [2.192, 7.201, 14.769], [1.775, 5.093, 19.272], [6.04, 7.651, 15.072], [5.511, 9.44, 18.371]]}, "structure_after_r2SCAN": {"cell_angstrom": [10.5, 10.5, 30.0], "elements": "O O O O Si O O Si O Si O Si O O O O O Si Si O O Si Si Si O Si O O O Si O O O Si Si O O O Si O Si O O Si O Si O O Si O O O O O Si O O O O O O Si O Si Si O O O Si O O Si O O Hf O O O O O Hf O Hf Hf O O O Hf Hf O Hf Hf O O Hf Hf O O O O O O O O O Hf O O Hf Hf O O O O O O O Hf O O O Hf Hf Hf O Hf Hf O O O Hf O O O Hf O O O Hf O Hf O Hf O O C C C O O O O O O O O C O O C O C O O C O C O", "tags": "111010101100111010101010011111110101000001110000000000011001110011110001112212122212112122222111111122121221212212112121112111222212211221112122111111111111111111111111", "positions_angstrom": [[2.543, 5.866, 11.342], [7.734, 8.191, 9.714], [2.362, 0.952, 13.237], [5.884, 2.443, 5.456], [3.839, 0.413, 12.801], [0.564, 1.267, 5.371], [-0.041, 0.152, 11.567], [8.22, 1.629, 8.256], [8.822, 5.917, 9.272], [3.752, 5.325, 10.342], [4.979, 0.571, 7.221], [3.121, 4.092, 7.639], [6.28, 8.609, 11.939], [0.24, 9.707, 9.257], [0.974, 8.107, 12.173], [8.508, 2.124, 5.216], [8.891, 8.646, 12.042], [9.2, 8.319, 5.833], [1.362, 8.556, 8.916], [8.0, 7.351, 5.227], [5.629, 1.274, 9.61], [5.835, 0.018, 8.474], [7.601, 7.96, 11.347], [1.862, 1.843, 8.733], [3.276, 1.653, 5.587], [4.26, 7.902, 9.005], [8.743, 1.319, 9.797], [3.046, 5.02, 8.932], [10.37, 5.826, 11.54], [1.159, 6.745, 11.235], [6.671, 3.956, 15.535], [0.911, 7.228, 9.708], [7.012, 6.582, 7.504], [8.944, 5.51, 10.856], [3.934, 6.487, 6.126], [2.917, 8.758, 9.371], [9.583, 1.3, 7.453], [5.411, 6.386, 5.431], [4.66, 1.943, 6.406], [0.157, 7.94, 5.184], [6.974, 6.236, 5.903], [3.882, 9.406, 12.149], [3.15, 1.9, 9.662], [10.181, 0.546, 9.998], [1.915, 0.639, 7.642], [9.534, 1.0, 5.849], [1.792, 3.168, 7.771], [2.84, 7.321, 5.266], [8.152, 7.243, 8.464], [7.395, 0.229, 8.068], [2.162, 9.77, 5.381], [4.149, 7.168, 7.567], [7.429, 4.682, 5.585], [3.195, 5.057, 6.351], [1.643, 8.293, 5.764], [4.997, -0.04, 13.898], [4.635, 6.698, 10.064], [9.048, 9.944, 5.582], [7.467, 2.858, 7.498], [7.756, 6.35, 11.593], [4.578, 3.904, 10.622], [5.209, 8.954, 13.158], [4.41, 3.12, 7.495], [1.981, 0.748, 5.996], [4.531, 2.216, 10.426], [0.649, 1.779, 9.723], [5.414, 9.043, 8.89], [4.458, 1.611, 11.9], [7.337, 3.072, 5.89], [9.196, 7.953, 7.436], [1.437, 8.235, 7.361], [10.313, 9.221, 12.474], [6.248, 3.486, 18.397], [4.751, 0.822, 19.531], [1.261, 0.308, 23.971], [-0.491, 6.706, 24.395], [5.699, 6.584, 15.658], [1.265, 9.554, 22.387], [6.531, 2.723, 20.814], [4.762, 9.562, 22.384], [8.26, 0.309, 23.969], [4.762, 7.035, 22.584], [4.873, 2.753, 19.722], [4.761, 0.312, 23.968], [0.169, 7.005, 17.762], [2.354, 2.514, 18.186], [4.761, 1.785, 22.578], [9.637, 4.997, 17.721], [6.513, 8.148, 22.867], [6.512, 4.266, 24.34], [4.761, 5.561, 23.972], [-0.487, 2.894, 22.869], [3.013, 4.265, 24.344], [2.101, 8.332, 15.098], [0.471, 1.403, 13.371], [1.193, 2.326, 19.805], [8.738, 3.904, 11.246], [3.522, 8.215, 20.566], [7.78, 5.87, 17.596], [1.803, 6.18, 14.276], [-0.488, 4.264, 24.34], [8.262, 7.03, 22.574], [-0.488, 3.159, 20.794], [6.515, 6.708, 24.394], [3.378, 0.174, 16.536], [6.512, 2.898, 22.866], [1.262, 7.027, 22.581], [4.129, 4.416, 16.409], [3.01, 8.146, 22.871], [7.547, 7.017, 19.309], [6.512, 9.516, 24.342], [-0.49, 9.514, 24.338], [6.416, 8.4, 14.506], [1.262, 1.777, 22.58], [0.517, 0.465, 19.638], [1.676, 8.542, 18.147], [3.01, 6.707, 24.399], [4.634, 6.27, 20.369], [8.263, 1.78, 22.58], [4.576, 7.511, 13.9], [2.948, 2.723, 20.748], [8.077, 3.887, 20.148], [3.011, 2.898, 22.869], [0.804, 5.718, 20.723], [6.62, 5.478, 20.467], [-0.058, 9.112, 19.216], [1.261, 5.558, 23.973], [4.761, 4.313, 22.386], [3.011, 1.457, 24.395], [3.013, 9.515, 24.344], [2.616, 4.369, 17.606], [6.51, 1.459, 24.393], [8.259, 9.558, 22.384], [9.001, 3.353, 18.432], [4.882, 9.526, 20.306], [8.262, 4.307, 22.383], [-0.488, 1.455, 24.398], [9.156, 5.683, 19.75], [5.711, 5.135, 17.382], [0.063, 7.725, 20.63], [8.261, 5.56, 23.967], [6.313, 8.182, 20.669], [-0.488, 8.143, 22.866], [1.264, 4.306, 22.388], [8.872, 2.252, 12.77], [9.457, 3.083, 12.032], [3.974, 9.978, 17.224], [5.98, 3.76, 14.602], [-0.501, 10.076, 17.0], [7.899, 0.12, 16.172], [2.684, 5.894, 20.694], [9.339, 4.096, 15.649], [0.239, 3.086, 12.012], [5.341, 3.559, 13.665], [5.533, 6.833, 18.59], [-0.109, 10.022, 13.868], [1.433, 7.341, 17.759], [2.345, 6.53, 17.443], [0.412, 2.63, 14.969], [8.931, -0.163, 16.588], [8.542, 8.702, 18.932], [0.01, 3.659, 15.618], [4.149, 4.707, 19.013], [0.857, 4.297, 16.391], [1.978, 7.257, 14.679], [0.952, 4.59, 19.04], [5.602, 7.437, 14.77], [4.597, 9.25, 17.905]]}, "run_times": ["melt and quench of 2 cells with the learned potential PET-MAD, 64 runs (168 atoms): 2,936 to 5,599 s each on 4 vCPUs (AMD EPYC).", "r²SCAN relaxation, 125 runs (168 atoms): 223 to 1,000 s each on 16 vCPUs (AMD EPYC, Intel Xeon).", "HSE06 single point, 3 runs (168 atoms): 396 to 629 s each on 16 vCPUs (AMD EPYC).", "r²SCAN relaxation (168 atoms): 431 s on 16 vCPUs (AMD EPYC)."]}